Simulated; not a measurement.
{"formula": "MgPd2", "space_group": "I4/mmm", "property": "electric field gradients and quadrupole couplings", "method": {"name": "r²SCAN", "program": "our DFT code", "known_error": "In our tests on 74 crystals, 83 quadrupole couplings of various elements lay typically 10% from the measured ones, and within 25% four times in five, though small ones can be far off."}, "notes": ["The gradients are for atoms at rest. Vzz is the tensor's principal value of largest size. A coupling is the size of eQVzz/h, for the isotope's tabulated quadrupole moment Q (Stone, IAEA, INDC(NDS)-0833, 2021).", "The gradient at Pd is what is left of large parts that cancel. In our repeats of gradients over 0.3 × 10²¹ V/m² that passed our other checks, our DFT code's and VASP's sizes differed by over a quarter at 3 of 36 sites of Pd and 12 of 55 of Pt."], "caution": "Some of these results are doubtful; see the notes after them.", "structure": {"cell": {"a": 2.991, "c": 10.255}, "sites": [["Mg", "2a", 0, 0, 0], ["Pd", "4e", 0, 0, 0.3398]], "relaxed_in": "r²SCAN", "starting_structure": "a calculated one from the Alexandria database"}, "values": {"sites": {"Mg": {"Vzz_1e21_V_per_m2": 0.02}, "Pd": {"Vzz_1e21_V_per_m2": 2.0, "asymmetry": 0.0, "isotope": "105Pd", "quadrupole_coupling_size_MHz": 31.9, "highest_NQR_line_MHz": 9.56}}}, "ground_state": {"method": "r²SCAN", "program": "our DFT code", "energy_above_hull_meV_per_atom": 60, "magnetic_order": "none"}, "notes_on_the_results": {"notes": ["At Pd, a coarser mesh of k-points may change the gradient by up to a quarter, or by 0.04 × 10²¹ V/m² where it is small.", "At Mg the asymmetry comes out as 0.00, with Vzz along c, and 25Mg's coupling and highest NQR line as 0.09 and 0.027 MHz. Only Vzz is given as a value, and it shows only that the gradient is near zero, since in a metal so small a one may be mostly the k-mesh's noise.", "The remaining notes are on the crystal's structure and ground state.", "The crystal lies 60 meV per atom above another structure of this formula, one from the Materials Project in space group Pnma."]}, "run_times": {"this_property": ["Our DFT code, r²SCAN single point with electric field gradients (3 atoms, 21,952 k-points): 14 s on 16 vCPUs (Intel Xeon).", "Our DFT code, r²SCAN single point with electric field gradients (3 atoms, 9,000 k-points): 15 s on 4 vCPUs (Intel Xeon).", "Together these used 4.7 vCPU-minutes."]}}